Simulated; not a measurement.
{"formula": "K6NaF8", "space_group": "P-31m", "property": "relaxed structure and formation energy", "method": {"name": "r²SCAN", "program": "dft", "known_error": "On oxides and halides in our tests, it missed measured formation enthalpies by 0.07 eV per atom and volumes by 1% on average. Its competing phases and elements may have used any of our builds. Put on one zero, their energies agreed within 0.13 meV per atom in nine of ten, but about one magnetic run in fifty ended in another state."}, "notes": ["A learned potential took the relaxation's first steps, and DFT finished it. No distortion of lower symmetry was looked for, except any that an order of spins or orbitals brings, so the crystal may be unstable against one.", "The hull is built from a list of measured and predicted phases of these elements, in the same method. Most of those were relaxed by a learned potential and then loosely by DFT, which in a few left the potential's cell as it was.", "The states at the Fermi level are averaged over about 0.1 eV.", "A label such as F1 counts that element's sites, in the structure's order.", "The formation energy is relative to bcc K, bcc Na and F₂ molecules.", "Our list of phases has no other structure of this formula, so none was compared.", "r²SCAN can give a metal moments that are too large, or that the real one lacks, and can choose the wrong order."], "caution": "Some of these results are doubtful; see the notes after them.", "values": {"formation_energy_eV_per_atom": -2.68, "energy_above_hull_meV_per_atom": 75, "cohesive_energy_eV_per_atom": 3.56, "band_gap_eV": 0.0, "states_at_fermi_level_per_eV_per_atom": 1.11, "unenhanced_sommerfeld_coefficient_mJ_per_K2_per_mol_of_atoms": 2.61, "density_g_per_cm3": 2.51, "volume_Å3_per_atom": 18.09, "magnetic_order": "ferromagnetic", "kind_of_order_is_decided_in_this_method": false, "net_moment_μB_per_formula_unit": 1.0, "dimensions_of_bonding": 3, "is_polar": false, "nearest_neighbours_Å": {"Na–F": 2.37, "K–F": 2.58}, "neighbours": {"K": "7 F at 2.58 to 2.88 Å", "Na": "6 F at 2.37 Å [NaF₆ octahedron, angles 80 to 100°]", "F1": "6 K at 2.69 Å", "F2": "1 Na at 2.37 Å and 5 K at 2.58 to 2.88 Å"}, "shortest_distances_of_other_pairs_Å": {"K–K": 3.09, "K–Na": 3.21}, "lowest_mixture_of_other_formulas": [{"formula": "KF", "space_group": "Fm-3m", "share_of_atoms": 0.667, "formation_energy_eV_per_atom": -2.929, "structure_is_from": "the Materials Project"}, {"formula": "KF2", "space_group": "I4/mmm", "share_of_atoms": 0.2, "formation_energy_eV_per_atom": -2.048, "structure_is_from": "our own calculations"}, {"formula": "NaF", "space_group": "Fm-3m", "share_of_atoms": 0.133, "formation_energy_eV_per_atom": -2.951, "structure_is_from": "the Materials Project"}], "energy_above_that_mixture_meV_per_atom": 75}, "structure": {"cell": {"a": 7.63, "c": 5.382}, "sites": [["K", "6k", 0.3719, 0, 0.2782], ["Na", "1a", 0, 0, 0], ["F", "2d", "1/3", "2/3", 0.5], ["F", "6k", 0.275, 0, 0.7959]], "relaxed_in": "r²SCAN", "before_relaxation": {"source": "a calculated one from the Alexandria database", "space_group": "P-31m", "cell": {"a": 7.749, "c": 5.538}, "sites": [["K", "6k", 0.3718, 0, 0.276], ["Na", "1a", 0, 0, 0], ["F", "2d", "1/3", "2/3", 0.5], ["F", "6k", 0.2759, 0, 0.7995]]}}, "notes_on_the_results": {"notes": ["The magnetic order is undecided, since the lowest states are too close to rank with confidence.", "Its Fermi level lies less than 0.1 eV below a gap of about 6.8 eV, with 1 hole between them for every 15 atoms. The crystal's carriers and moments are those of holes in its anions' p bands. A functional without exact exchange spreads such holes too far, and so can a hybrid on the same symmetric structure. A real crystal would probably trap them, on single anions or in bonds between two, and not be a magnetic metal."]}, "run_times": {"relaxation_and_ground_state": ["The learned potential PET-MAD, first guess at the structure, which DFT may not use (15 atoms): 10 s on 4 vCPUs (AMD EPYC).", "r²SCAN single point, 5 runs (15 atoms): from 5 s (96 k-points, light settings) to 15 s (96 k-points, spin-polarised, light settings) on 4 vCPUs (AMD EPYC), summing to 44 s.", "r²SCAN single point, 13 runs (spin-polarised): from 8 s (30 atoms, 48 k-points, light settings) to 88 s (60 atoms, 96 k-points) on 16 vCPUs, summing to 6.8 min.", "r²SCAN relaxation, 3 runs (spin-polarised): from 15 s (15 atoms, 175 k-points, 5 steps) to 50 s (30 atoms, 75 k-points, 5 steps) on 16 vCPUs, summing to 91 s.", "r²SCAN single point with band energies, 2 runs (15 atoms, 384 k-points, spin-polarised): 28 s (bands at 3 k-points) and 35 s (bands at 95 k-points) on 16 vCPUs (Intel Xeon).", "Together these used 2.6 vCPU-hours."]}}